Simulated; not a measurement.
{"formula": "Fe3Pd6Pt", "space_group": "P2_1/m", "property": "electric field gradients and quadrupole couplings", "method": {"name": "r²SCAN", "program": "our DFT code", "known_error": "These runs use our DFT code's usual PAW data, as the ground state did."}, "notes": ["The gradients are for atoms at rest. Vzz is the tensor's principal value of largest size. A coupling is the size of eQVzz/h, for the isotope's tabulated quadrupole moment Q (Stone, IAEA, INDC(NDS)-0833, 2021). A site's number counts its element's sites in the structure's order.", "Spin–orbit coupling is left out, which can move the gradients at and beside Pt. In our tests it moved some heavy elements' by next to nothing, and Bi's in Bi₂Se₃ by over half.", "We haven't compared a gradient at Pt with measurement, so the known error doesn't cover it.", "The gradients are those of the magnetic state, whose order, uneven filling of the orbitals or slight distortion can give a site a gradient or an asymmetry that the structure's symmetry forbids. Where it makes a site's atoms differ, the largest is given. An NQR line leaves out the hyperfine field of that order, which would split it.", "The remaining notes are on the crystal's structure and ground state.", "r²SCAN puts the magnetic metals Cr, Fe and Co too low in energy beside many of their compounds, so one that has been made can seem unstable, most of all where that element is among its competing phases.", "r²SCAN can give a metal moments that are too large, or that the real one lacks, and can choose the wrong order."], "caution": "Some of these results are doubtful; see the notes after them.", "values": {"sites": {"Fe1": {"Vzz_1e21_V_per_m2": -0.39, "asymmetry": 0.78}, "Fe2": {"Vzz_1e21_V_per_m2": -1.64, "asymmetry": 0.76}, "Fe3": {"Vzz_1e21_V_per_m2": 2.34, "asymmetry": 0.13}, "Pd1": {"Vzz_1e21_V_per_m2": 2.09, "asymmetry": 0.38, "isotope": "105Pd", "quadrupole_coupling_size_MHz": 33.4, "highest_NQR_line_MHz": 9.74}, "Pd2": {"Vzz_1e21_V_per_m2": 2.1, "asymmetry": 0.74, "isotope": "105Pd", "quadrupole_coupling_size_MHz": 33.5, "highest_NQR_line_MHz": 9.27}, "Pd3": {"Vzz_1e21_V_per_m2": 3.45, "asymmetry": 0.22, "isotope": "105Pd", "quadrupole_coupling_size_MHz": 55.0, "highest_NQR_line_MHz": 16.4}, "Pd4": {"Vzz_1e21_V_per_m2": -1.35, "asymmetry": 0.9, "isotope": "105Pd", "quadrupole_coupling_size_MHz": 21.5, "highest_NQR_line_MHz": 5.78}, "Pd5": {"Vzz_1e21_V_per_m2": 3.18, "asymmetry": 0.47, "isotope": "105Pd", "quadrupole_coupling_size_MHz": 50.8, "highest_NQR_line_MHz": 14.6}, "Pd6": {"Vzz_1e21_V_per_m2": -2.65, "asymmetry": 0.03, "isotope": "105Pd", "quadrupole_coupling_size_MHz": 42.3, "highest_NQR_line_MHz": 12.7}, "Pt": {"Vzz_1e21_V_per_m2": -5.42, "asymmetry": 0.94, "Vzz_axis": "along b"}}}, "structure": {"cell": {"a": 7.211, "b": 4.468, "c": 9.593, "beta": 111.05}, "sites": [["Fe", "2e", 0.0809, 0.25, 0.2256], ["Fe", "2e", 0.2914, 0.25, 0.0205], ["Fe", "2e", 0.6813, 0.25, 0.6146], ["Pd", "2e", 0.0811, 0.25, 0.7307], ["Pd", "2e", 0.3004, 0.25, 0.5262], ["Pd", "2e", 0.465, 0.25, 0.3137], ["Pd", "2e", 0.4951, 0.25, 0.8336], ["Pd", "2e", 0.6959, 0.25, 0.129], ["Pd", "2e", 0.8948, 0.25, 0.9272], ["Pt", "2e", 0.8914, 0.25, 0.4305]], "relaxed_in": "r²SCAN", "starting_structure": "a calculated one from the Alexandria database"}, "ground_state": {"method": "r²SCAN", "program": "our DFT code", "energy_above_hull_meV_per_atom": 68, "magnetic_order": "ferromagnetic"}, "notes_on_the_results": {"notes": ["By Löwdin's projections in our DFT code, Pt's d orbitals hold 9.10 electrons, and dxy + dx²−y² − (dxz + dyz)/2 − dz² is +0.01, with z along the axis of Vzz. These counts move charge from anions to cations, so they compare only between sites with like neighbours, and to about 0.03 electron. A positive imbalance makes Vzz more positive, but uneven p orbitals, which aren't counted, often outweigh it.", "The gradient at Pd1, Pd2, Pd3, Pd4, Pd5, Pd6 and Pt is what is left of large parts that cancel. In our repeats of gradients over 0.3 × 10²¹ V/m² that passed our other checks, our DFT code's and VASP's sizes differed by over a quarter at 3 of 36 sites of Pd.", "At Fe1, Fe2, Fe3, Pd1, Pd2, Pd3, Pd4, Pd5 and Pd6, a coarser mesh of k-points may change the gradient by up to a quarter, or by 0.04 × 10²¹ V/m² where it is small.", "Where the asymmetry is near 1, Vzz's sign and axis say little."]}, "run_times": {"this_property": ["Our DFT code, r²SCAN single point with electric field gradients (20 atoms, 700 k-points, spin-polarised): 9.8 min on 16 vCPUs (Intel Xeon).", "Our DFT code, r²SCAN single point with electric field gradients on a coarser k-mesh as a check (20 atoms, 320 k-points, spin-polarised): 3.3 min on 16 vCPUs (Intel Xeon).", "Our DFT code, r²SCAN single point (20 atoms, 320 k-points, spin-polarised): 1.8 min on 16 vCPUs (AMD EPYC).", "Together these used 4.0 vCPU-hours."]}}